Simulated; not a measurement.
{"formula": "Ca2IrAl", "space_group": "R3m", "property": "Mössbauer parameters", "of": {"nucleus": "193Ir"}, "method": {"name": "r²SCAN+rVV10", "program": "dft", "known_error": "These runs use's own PAW data, which differ from the ground state's."}, "notes": ["Spin–orbit coupling is left out, which can move the gradients at and beside Ir. In our tests it moved some heavy elements' by next to nothing, and Bi's in Bi₂Se₃ by over half."], "structure": {"cell": {"a": 4.201, "c": 22.257}, "sites": [["Ca", "3a", 0, 0, 0], ["Ca", "3a", 0, 0, 0.1764], ["Ir", "3a", 0, 0, 0.4211], ["Al", "3a", 0, 0, 0.755]], "relaxed_in": "r²SCAN+rVV10", "starting_structure": "a calculated one from the Alexandria database"}, "values": {"sites": {"Ir": {"isomer_shift_mm_per_s": 1.81, "quadrupole_splitting_mm_per_s": 0.81, "Vzz_1e21_V_per_m2": 5.28, "asymmetry": 0, "Vzz_axis": "along c"}}}, "ground_state": {"method": "r²SCAN+rVV10", "program": "dft", "energy_above_hull_meV_per_atom": 55, "magnetic_order": "none"}, "notes_on_the_results": {"notes": ["The parameters are for atoms at rest. Velocities are for the γ ray of 73 keV. The splitting has the sign of eQVzz, for the ground level's tabulated quadrupole moment Q of +751 mb (Stone, IAEA, INDC(NDS)-0833, 2021).", "At Ir, a coarser mesh of k-points changes the quadrupole splitting by 0.05 mm/s.", "By Löwdin's projections in the DFT code, Ir's d orbitals hold 8.36 electrons, and dxy + dx²−y² − (dxz + dyz)/2 − dz² is −0.13, with z along the axis of Vzz. These counts move charge from anions to cations, so they compare only between sites with like neighbours, and to about 0.03 electron. A positive imbalance makes Vzz more positive, but uneven p orbitals, which aren't counted, often outweigh it.", "The isomer shift is against Ir metal, from the density at the nucleus by a straight line that is fitted to the measured shifts of 7 sites. So few sites make the known error itself unsure, and five of them are complex ions, which we calculated in salts of our own choice."]}, "run_times": {"this_property": ["r²SCAN+rVV10 single point with electric field gradients (4 atoms, 10,584 k-points): 82 s on 4 vCPUs (Intel Xeon).", "r²SCAN+rVV10 single point with electric field gradients on a coarser k-mesh as a check (4 atoms, 4,000 k-points): 3.9 min on 4 vCPUs (Intel Xeon).", "r²SCAN+rVV10 single point (4 atoms, 2,048 k-points): 28 s on 4 vCPUs (AMD EPYC).", "Together these used 23 vCPU-minutes."]}}